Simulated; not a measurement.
{"material": "amorphous SiO₂/largely crystalline HfO₂ with an oxide layer of 75% U and 25% Te", "family": "dipole layers between amorphous silica and largely crystalline hafnia", "design": {"dopant": "Te", "codopant": "U", "share": 75}, "added_cations_1e14_per_cm2": {"Te": 1.81, "U": 5.44}, "method": "Learned potentials made this structure. NEP89 quenched the two films, and PET-MAD relaxed them, and then, with every mass set to 25 u, melted the middle of the stack at 5000 K, held it at 3200 K for 4.5 ps, cooled it to 1400 K in 9 ps and then to 100 K, and relaxed it. r²SCAN at 500 eV (PAW, Γ point, dipole correction) then relaxed it for up to 12 steps, towards 0.12 eV/Å. Atoms tagged 0 stayed where the potentials put them, and those tagged 2 moved as one body. The undoped stacks' and crystalline oxides' values were calculated beforehand in the DFT code, with the same PAW files. A threshold shift is the vacuum step of a blank, which is the same stack with a layer of HfO₂, less this stack's.", "check_against_measurements": "This method missed its check: for six elements, differences between mean shifts were 0.32 V off, where 0.25 was allowed and predicting no change gives 0.44. That supports a large change's direction, and not its size. The other quantities are unchecked. No measured shift was compared for Te. No measured shift was compared for U.", "limits": "There is no silicon channel, gate metal or fixed charge, and the layer was put at the interface by hand. The potentials have no explicit long-range electrostatics. PET-MAD's energies favour large dipoles more than r²SCAN's do, so it probably exaggerates differences between layers. The slab's free faces can set its gap. The melt's height is fixed by an assumed volume for each oxide, which the added thickness mostly repeats.", "note": "This is one small glass. Its step scatters from glass to glass by 0.6 to 1.2 V, depending on the layer, so only the mean of many is a prediction. A state's shares are as the DFT code divides it among the atoms, and another division would give other shares.", "zero_of_the_shifts": "The blank only adds HfO₂ to HfO₂, which should shift nothing, yet its vacuum step lies 0.26 ± 0.05 V from that of the stack with no layer, for an unknown cause. So the zero of these shifts is unsure by about that much, and those from the blank were mostly more negative than the measured ones.", "threshold_shift_of_all_cells_V": {"mean": -0.305, "standard_error": 0.071, "cells": 121, "mean_from_the_stack_with_no_layer": -0.029}, "r2SCAN": {"vacuum_step_hafnia_less_silica_eV": -0.708, "slab_gap_eV": 1.162, "highest_filled_state_shares": {"O": 0.95, "Si": 0.0, "Hf": 0.05, "U": 0.0, "Te": 0.0}, "lowest_empty_state_shares": {"O": 0.12, "Si": 0.0, "Hf": 0.0, "U": 0.88, "Te": 0.0}, "threshold_shift_V": -0.793, "largest_force_left_eV_per_angstrom": 0.043, "dopants": {"Te": {"effective_coordination_number": 2.87, "oxygen_bond_angstrom": 1.867, "share_of_its_oxygens_on_Si": 0.33, "share_of_its_oxygens_on_Hf": 0.17}, "U": {"effective_coordination_number": 4.84, "oxygen_bond_angstrom": 2.037, "share_of_its_oxygens_on_Si": 0.16, "share_of_its_oxygens_on_Hf": 0.44}}, "Si_O_Si_bridges": 44, "oxygens_on_one_Si": 8, "O_O_bonds": 0}, "structure_from_the_learned_potentials": {"cell_angstrom": [10.5, 10.5, 31.0], "elements": "O Si O O O O Si O O O Si O O O Si O O Si O Si O Si O O O Si O Si Si O Si Si O O O O Si O O O O O Si O O O O O Si Si Si Si O O O O O O O O Si O O Si Si Si O O Si O Si O O Hf O Hf Hf Hf Hf O Hf O Hf Hf O O Hf O Hf O Hf O Hf O O Hf O O O Hf O Hf O O O O O O O O O O Hf O O O O O O O O O O O Hf Hf Hf O Hf O O Hf O O O O Hf O Hf O Hf O O O O U Te O O O O U U U Te U O O O O O O O U O O O O O O O O O O", "tags": "010100001001101001000101011101000010001111011110110101011011111010010011112211221221121212112222111112212221122121222111122212211112121112222121111111111111111111111111111111", "positions_angstrom": [[2.121, 7.28, 5.469], [6.534, 8.616, 10.208], [10.264, 1.556, 8.204], [8.585, 9.988, 13.304], [2.691, 8.242, 7.958], [8.355, 8.876, 7.024], [4.831, 10.38, 6.353], [0.05, 10.174, 6.243], [9.877, 1.48, 16.519], [6.27, 8.581, 8.591], [0.687, 0.964, 6.98], [2.67, 9.392, 11.456], [1.52, 2.654, 10.096], [10.127, 7.461, 5.84], [2.225, 6.429, 11.229], [0.096, 8.623, 8.256], [5.405, 4.219, 6.619], [5.29, 5.918, 10.411], [1.073, 3.748, 7.809], [0.381, 2.865, 8.963], [3.674, 9.359, 5.774], [9.191, 2.647, 11.279], [3.021, 3.514, 5.946], [5.716, 4.616, 11.242], [0.8, 4.905, 5.485], [6.864, 5.643, 15.062], [6.92, 4.952, 13.588], [3.78, 2.967, 13.641], [0.868, 6.426, 6.053], [3.805, 6.399, 10.901], [1.425, 3.586, 6.234], [3.498, 0.993, 8.575], [4.831, 1.484, 5.879], [4.603, 10.494, 7.945], [7.965, 9.195, 10.774], [6.742, 6.724, 6.862], [9.913, 8.779, 6.794], [4.023, 2.496, 8.177], [3.564, 0.863, 10.167], [1.647, 4.952, 11.398], [0.03, 9.295, 11.8], [7.781, 3.15, 11.886], [6.857, 8.356, 7.106], [5.333, 2.9, 13.135], [9.761, 4.833, 14.351], [9.542, 3.328, 9.815], [6.386, 7.074, 10.7], [1.055, 6.288, 7.671], [3.805, 5.728, 15.252], [6.447, 3.873, 12.472], [1.317, 7.613, 8.561], [1.489, 8.916, 12.45], [0.813, 2.128, 5.83], [1.679, 7.287, 12.491], [2.126, 0.716, 7.723], [3.593, 4.473, 14.254], [2.702, 2.81, 12.429], [6.137, 9.443, 6.11], [9.14, 1.024, 11.184], [1.41, 7.178, 10.063], [4.015, 10.266, 11.266], [10.49, 3.095, 12.169], [5.37, 6.105, 15.41], [5.452, 5.758, 7.232], [9.041, 9.997, 11.731], [3.242, 7.932, 6.441], [4.287, 6.706, 6.625], [5.273, 9.455, 10.722], [4.372, 2.923, 6.634], [5.309, 5.519, 8.839], [1.479, 3.364, 11.566], [7.952, 6.88, 14.945], [3.032, 9.835, 19.592], [7.752, 6.192, 19.546], [2.506, 3.482, 23.51], [4.257, 4.896, 23.996], [1.787, 8.238, 15.837], [9.592, 3.632, 21.31], [4.256, 10.144, 24.009], [6.011, 6.008, 23.716], [6.013, 8.54, 21.518], [9.505, 3.479, 23.514], [0.756, 4.894, 23.996], [0.499, 6.206, 19.005], [4.214, 4.433, 21.774], [2.506, 0.756, 23.713], [9.486, 8.752, 21.362], [4.255, 8.77, 25.481], [1.419, 0.518, 20.15], [7.752, 3.521, 25.468], [4.495, 0.517, 20.189], [5.995, 1.287, 18.708], [9.507, 2.228, 25.098], [2.506, 8.73, 23.526], [4.253, 3.524, 25.467], [0.758, 10.142, 24.009], [3.346, 1.817, 14.69], [7.738, 7.405, 21.128], [0.781, 4.73, 21.919], [9.748, 9.013, 17.829], [3.263, 5.283, 16.769], [7.758, 4.894, 23.999], [0.756, 6.328, 25.527], [7.672, 9.981, 21.859], [4.257, 1.085, 25.526], [6.004, 3.484, 23.512], [6.004, 8.732, 23.526], [8.426, 2.53, 14.869], [2.316, 1.804, 18.235], [0.757, 1.084, 25.528], [0.759, 3.523, 25.466], [6.69, 4.4, 19.545], [2.507, 7.475, 25.105], [4.805, 7.131, 20.784], [7.762, 6.328, 25.529], [9.506, 0.751, 23.718], [6.009, 0.757, 23.715], [0.079, 7.436, 20.486], [6.103, 6.926, 18.48], [5.932, 8.53, 13.47], [0.53, 10.054, 21.702], [9.508, 6.006, 23.711], [9.505, 8.728, 23.524], [4.256, 6.33, 25.525], [6.009, 3.651, 21.369], [7.755, 10.142, 24.011], [6.007, 2.232, 25.096], [10.345, 4.778, 17.278], [2.331, 3.654, 21.198], [7.74, 4.571, 21.913], [8.097, 9.8, 16.835], [2.507, 2.233, 25.095], [8.544, 2.129, 20.558], [2.505, 6.009, 23.711], [8.801, 9.623, 19.617], [10.479, 9.665, 15.876], [7.499, 0.612, 20.051], [7.757, 1.083, 25.531], [9.508, 7.475, 25.105], [0.757, 8.77, 25.481], [6.008, 7.477, 25.107], [0.678, 2.371, 20.864], [7.752, 8.768, 25.482], [4.818, 2.983, 16.5], [2.464, 6.911, 19.401], [4.21, 7.566, 18.903], [5.066, 9.878, 14.283], [9.446, 4.996, 19.831], [0.463, 10.343, 18.611], [1.775, 4.448, 19.337], [4.462, 0.397, 12.689], [6.218, 3.203, 17.766], [8.609, 0.317, 15.23], [9.504, 3.57, 16.097], [9.468, 6.583, 13.768], [2.739, 3.49, 17.569], [4.543, 9.967, 21.908], [4.355, 3.603, 18.871], [3.593, 8.071, 17.152], [7.375, 4.667, 16.255], [2.521, 10.229, 16.357], [5.915, 9.5, 19.768], [2.964, 6.998, 14.833], [1.473, 0.874, 15.315], [8.076, 2.756, 17.785], [9.019, 7.112, 18.346], [1.344, 3.065, 16.022], [6.541, 0.524, 14.842], [0.204, 7.309, 14.886], [0.824, 7.649, 17.499], [5.97, 1.72, 21.157], [3.085, 1.788, 20.824], [1.78, 9.461, 13.95], [0.199, 1.299, 14.067]]}, "structure_after_r2SCAN": {"cell_angstrom": [10.5, 10.5, 31.0], "elements": "O Si O O O O Si O O O Si O O O Si O O Si O Si O Si O O O Si O Si Si O Si Si O O O O Si O O O O O Si O O O O O Si Si Si Si O O O O O O O O Si O O Si Si Si O O Si O Si O O Hf O Hf Hf Hf Hf O Hf O Hf Hf O O Hf O Hf O Hf O Hf O O Hf O O O Hf O Hf O O O O O O O O O O Hf O O O O O O O O O O O Hf Hf Hf O Hf O O Hf O O O O Hf O Hf O Hf O O O O U Te O O O O U U U Te U O O O O O O O U O O O O O O O O O O", "tags": "010100001001101001000101011101000010001111011110110101011011111010010011112211221221121212112222111112212221122121222111122212211112121112222121111111111111111111111111111111", "positions_angstrom": [[2.121, 7.28, 5.469], [6.495, 8.59, 10.21], [10.264, 1.556, 8.204], [8.536, 9.938, 13.32], [2.691, 8.242, 7.958], [8.355, 8.876, 7.024], [4.831, 10.38, 6.353], [0.05, 10.174, 6.243], [9.726, 1.397, 16.584], [6.27, 8.581, 8.591], [0.687, 0.964, 6.98], [2.6, 9.439, 11.492], [1.516, 2.65, 10.092], [10.127, 7.461, 5.84], [2.208, 6.42, 11.236], [0.096, 8.623, 8.256], [5.405, 4.219, 6.619], [5.276, 5.891, 10.416], [1.073, 3.748, 7.809], [0.381, 2.865, 8.963], [3.674, 9.359, 5.774], [9.176, 2.628, 11.294], [3.021, 3.514, 5.946], [5.703, 4.585, 11.252], [0.8, 4.905, 5.485], [6.753, 5.588, 15.1], [6.86, 4.918, 13.62], [3.715, 2.95, 13.656], [0.868, 6.426, 6.053], [3.79, 6.361, 10.91], [1.425, 3.586, 6.234], [3.498, 0.993, 8.575], [4.831, 1.484, 5.879], [4.603, 10.494, 7.945], [7.915, 9.193, 10.784], [6.742, 6.724, 6.862], [9.913, 8.779, 6.794], [4.023, 2.496, 8.177], [3.567, 0.857, 10.169], [1.591, 4.956, 11.401], [-0.027, 9.251, 11.821], [7.765, 3.131, 11.925], [6.857, 8.356, 7.106], [5.282, 2.882, 13.178], [9.658, 4.725, 14.482], [9.534, 3.31, 9.83], [6.371, 7.048, 10.703], [1.055, 6.288, 7.671], [3.686, 5.69, 15.301], [6.408, 3.837, 12.493], [1.317, 7.613, 8.561], [1.437, 8.898, 12.473], [0.813, 2.128, 5.83], [1.686, 7.283, 12.504], [2.126, 0.716, 7.723], [3.491, 4.441, 14.29], [2.71, 2.818, 12.387], [6.137, 9.443, 6.11], [9.116, 1.001, 11.216], [1.414, 7.186, 10.066], [3.979, 10.246, 11.268], [10.485, 3.066, 12.177], [5.26, 6.039, 15.455], [5.452, 5.758, 7.232], [8.996, 9.97, 11.746], [3.242, 7.932, 6.441], [4.287, 6.706, 6.625], [5.204, 9.391, 10.712], [4.372, 2.923, 6.634], [5.309, 5.519, 8.839], [1.463, 3.363, 11.557], [7.87, 6.801, 15.014], [2.869, 9.852, 19.702], [7.569, 6.26, 19.615], [2.308, 3.566, 23.588], [4.059, 4.98, 24.074], [1.669, 8.181, 15.916], [9.399, 3.689, 21.403], [4.058, 10.227, 24.088], [5.813, 6.092, 23.794], [5.844, 8.632, 21.616], [9.307, 3.562, 23.592], [0.558, 4.977, 24.074], [0.334, 6.206, 19.088], [4.029, 4.507, 21.833], [2.308, 0.84, 23.792], [9.296, 8.791, 21.441], [4.057, 8.853, 25.559], [1.219, 0.581, 20.259], [7.554, 3.604, 25.547], [4.318, 0.618, 20.277], [5.863, 1.329, 18.739], [9.309, 2.311, 25.176], [2.308, 8.814, 23.604], [4.055, 3.608, 25.545], [0.559, 10.225, 24.088], [3.198, 1.787, 14.664], [7.536, 7.471, 21.2], [0.593, 4.799, 21.972], [9.618, 9.036, 17.918], [3.084, 5.246, 16.789], [7.56, 4.978, 24.078], [0.558, 6.412, 25.605], [7.491, 10.053, 21.919], [4.059, 1.169, 25.604], [5.805, 3.567, 23.59], [5.806, 8.815, 23.604], [8.241, 2.405, 14.97], [2.258, 1.777, 18.341], [0.559, 1.168, 25.606], [0.561, 3.606, 25.545], [6.582, 4.374, 19.599], [2.309, 7.559, 25.183], [4.44, 7.375, 20.942], [7.564, 6.411, 25.608], [9.308, 0.834, 23.796], [5.81, 0.84, 23.794], [-0.101, 7.517, 20.503], [5.823, 6.826, 18.704], [5.797, 8.389, 13.445], [0.317, 10.115, 21.766], [9.31, 6.09, 23.79], [9.306, 8.811, 23.603], [4.058, 6.413, 25.603], [5.817, 3.707, 21.475], [7.557, 10.225, 24.09], [5.809, 2.316, 25.175], [10.141, 4.786, 17.356], [2.145, 3.691, 21.335], [7.54, 4.645, 21.974], [7.969, 9.793, 16.87], [2.309, 2.316, 25.174], [8.398, 2.158, 20.631], [2.307, 6.092, 23.789], [8.623, 9.653, 19.674], [10.359, 9.616, 15.903], [7.352, 0.66, 20.118], [7.559, 1.166, 25.609], [9.31, 7.558, 25.183], [0.559, 8.853, 25.559], [5.81, 7.561, 25.185], [0.493, 2.418, 20.969], [7.554, 8.852, 25.561], [4.618, 2.96, 16.637], [2.32, 6.765, 19.405], [3.962, 7.792, 19.074], [4.927, 9.718, 14.259], [9.272, 5.037, 19.91], [0.315, 10.389, 18.687], [1.601, 4.364, 19.368], [4.472, 0.329, 12.706], [6.074, 3.253, 17.888], [8.468, 0.282, 15.244], [9.385, 3.477, 16.232], [9.374, 6.455, 13.855], [2.615, 3.481, 17.676], [4.391, 10.091, 21.979], [4.245, 3.583, 19.0], [3.439, 8.049, 17.247], [7.231, 4.587, 16.294], [2.405, 10.199, 16.397], [5.702, 9.55, 19.83], [2.874, 6.986, 14.887], [1.355, 0.829, 15.354], [7.958, 2.738, 17.853], [8.825, 7.151, 18.399], [1.151, 2.992, 16.142], [6.423, 0.3, 14.867], [0.117, 7.224, 14.917], [0.664, 7.652, 17.567], [5.804, 1.794, 21.193], [2.888, 1.821, 20.952], [1.69, 9.44, 13.988], [0.065, 1.272, 14.119]]}, "run_times": ["melt and quench of 2 cells with the learned potential PET-MAD, 64 runs (174 atoms): 2,227 to 6,177 s each on 4 vCPUs (AMD EPYC, Intel Xeon).", "r²SCAN relaxation, 127 runs (174 atoms): 573 to 6,241 s each on 16 vCPUs (AMD EPYC, Intel Xeon).", "HSE06 single point, 4 runs (174 atoms): 844 to 1,177 s each on 16 vCPUs (AMD EPYC)."]}